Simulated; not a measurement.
{"formula": "RbInAl2I8", "space_group": "P-3", "property": "Bader charges", "method": {"name": "r²SCAN+rVV10, with Bader's analysis of the density", "program": "our DFT code", "known_error": "In our tests on over 100 crystals, our DFT code's and VASP's mean charges of an element differed by 0.01 e in the median, and by about 0.3 e at most, in perchlorates, where our DFT code's match a calculation with all the electrons."}, "notes": ["A Bader charge is not an oxidation state: in a salt it's usually smaller, and in an alloy it also counts how the atoms share the space.", "Our own script averages the atoms' charges, and gives any maximum of the density on a bond between two like atoms of a non-metal or metalloid to those atoms.", "The values leave out spin–orbit coupling.", "The remaining notes are on the crystal's structure and ground state.", "The gap of a halide in r²SCAN+rVV10 is typically 25 to 35% too narrow, by our tests."], "structure": {"cell": {"a": 7.364, "c": 11.224}, "sites": [["Rb", "1a", 0, 0, 0], ["In", "1b", 0, 0, 0.5], ["Al", "2d", "1/3", "2/3", 0.2291], ["I", "2d", "1/3", "2/3", 0.003], ["I", "6g", -0.0035, 0.3471, 0.3008]], "relaxed_in": "r²SCAN+rVV10", "starting_structure": "a calculated one from the Alexandria database"}, "values": {"mean_charges_e": {"Rb": 0.89, "In": 0.66, "Al": 2.19, "I": -0.74}, "mean_basin_volumes_Å3": {"Rb": 35.5, "In": 32.6, "Al": 6.8, "I": 54.5}}, "ground_state": {"method": "r²SCAN+rVV10", "program": "our DFT code", "energy_above_hull_meV_per_atom": 29, "magnetic_order": "none"}, "run_times": {"this_property": ["Our DFT code, r²SCAN+rVV10 single point with Bader charges (12 atoms, 81 k-points): 14 s on 16 vCPUs (Intel Xeon)."]}}